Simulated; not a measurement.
{"title": "On β-ZrF₄(100), one Zr atom takes 2 NMe₃", "sort": "ligand addition", "process": "A model of a step in thermal atomic layer etching. Materials and reagents are varied systematically, so this pair needn't be a known or workable etch.", "surface": "β-ZrF₄(100). The reacting atom is one of the top Zr atoms, chosen for its low coordination. It starts with 6 F as neighbours, of which 1 F is terminal.", "notation": "Each energy is that of its equation's right side less the left, so it's negative where energy is released. What isn't in square brackets is a gas. NMe₃ is trimethylamine.", "series": [{"series": "On fluorides and fluorinated surfaces, a metal atom takes 2 NMe₃", "what_changes": "the surface", "here": "β-ZrF₄(100)"}, {"series": "On β-ZrF₄(100), one Zr atom takes 2 of a neutral base", "what_changes": "the ligand", "here": "NMe₃"}, {"series": "On β-ZrF₄(100), one Zr atom takes one NMe₃ after another", "what_changes": "their number", "here": 2}], "method": {"slab": "The slab was cut from the crystal, at r²SCAN+rVV10's lattice, as a stoichiometric and nonpolar one whose ending the learned potential PET-MAD chose. Both its sides were relaxed in r²SCAN+rVV10 before its lowest atoms were held. For this record DFT relaxed all but the 54 held atoms of the slab's 160 (Zr₃₂F₁₂₈), in a periodic cell of 12.59 by 12.59 Å at 75° (1.54 nm²) that is 32.5 Å high.", "dft": "Plane-wave PAW DFT in our DFT code, with a cutoff of 570 eV (around which the plane waves fade out), the Γ point alone, Gaussian smearing of 0.02 eV and a dipole correction. Each gas is one molecule in a box, at the same cutoff. Structures were converged on r²SCAN+rVV10's own forces, to 0.03 eV/Å unless a doubt says otherwise, by our optimiser, in which a learned potential only chooses the next point. Each energy is then a single point with a search for lower electronic states, magnetic ones included. The values in HSE06-D3(BJ), rev-vdW-DF2, RPBE and ωB97M-V are such single points on r²SCAN+rVV10's structures, and not those methods' own minima or saddles. RPBE has no dispersion term, so can put a state that dispersion binds, as it does a large adsorbed molecule, far too high.", "search": "Each changed surface was searched with the potential PET-MAD-S 1.6, learned from r²SCAN without spin, with D3(BJ) added, in 144 to 480 relaxations from random starts, short hot dynamics, ligands placed anew and hops of anions. Only forms in which every ligand is whole and bonded to the reacting atom, and no other metal atom has moved by over 1.6 Å, were counted. Those counts include a deeper search, from new starts and with more moves of anions, for the surface without its Zr atom and 4 F. The vacancy was also searched without the limit on moves, which gained 0.1 eV at most. Molecules' shapes and spins were searched with the learned potential OrbMol-v2. DFT relaxed the lowest one or few of each, and its own lowest is given. A lower form may exist.", "crystal": "The bulk crystal is ZrF₄ in the space group C2/c, relaxed in r²SCAN+rVV10, with a 3×3×4 mesh of k-points."}, "known_errors": ["This sort of step hasn't been checked against measurements on surfaces.", "A search with twice the effort and another seed led DFT to a form of one of the changed surfaces over 0.1 eV lower in 11 of 46 repeated cases (by up to 1.33 eV). Those repeats were made without any deeper search. On halides, slabs with 1.5 to 2.1 times the atoms changed 12 cases' energies by 0.076 eV on average (2.1% of their mean size), and by at most 0.22. VASP, on the same structures and where it found the same total moments, changed 26 cases' energies by 0.035 eV on average (1.3% of their mean size), and by at most 0.18. A finer k-mesh changed 24 cases' energies by 0.007 eV on average (0.2% of their mean size), and by at most 0.08.", "With two or more ligands on the atom, one search alone can miss a far lower form. ", "Molecules and crystals passed our check of the changes between like cases, against measured or tabulated enthalpies, which include the vibrations that these energies lack. r²SCAN+rVV10's mean errors, with their shares of the enthalpies' mean size, were 0.17 eV (5%) for 19 sublimations of halides, 0.10 eV (9%) for 13 gaseous dimers and adducts, 0.31 eV (33%) for 9 gas reactions that each exchange two to four F for Cl (half of it from InF₃ alone) and 0.33 eV (35%) for 4 reactions that form gaseous acetylacetonates. In the first two groups its values mostly lie above the enthalpies. On r²SCAN+rVV10's structures the four shares were 4, 8, 50 and 52% in HSE06-D3(BJ); 11, 10, 39 and 46% in rev-vdW-DF2; 43, 42, 41 and 53% in RPBE; 4, 5, 35 and 24% in ωB97M-V.", "Energies are electronic ones, extrapolated to no smearing, with no zero-point, thermal or entropy terms and no spin–orbit coupling. They hold for this slab and coverage, and the slab's size wasn't varied for this case.", "These are differences between minima. No barrier was calculated, nor any decomposition of the ligands, and each gas is the one written molecule, though some would condense or form larger ones."], "values": [{"quantity": "energy for the atom to leave as its plain halide", "definition": "[the starting surface] → [the surface without its Zr atom and 4 F] + ZrF₄", "eV": {"r²SCAN+rVV10": 3.45, "HSE06-D3(BJ)": 3.1, "rev-vdW-DF2": 2.56, "RPBE": 0.65, "ωB97M-V": 3.49}, "agreement": "The 4 methods with dispersion agree on the sign, and span 0.93 eV, or 27% of r²SCAN+rVV10's value. RPBE, without dispersion, has the same sign as r²SCAN+rVV10."}, {"quantity": "energy of the whole removal from this site", "definition": "[the starting surface] + 2 NMe₃ → [the surface without its Zr atom and 4 F] + ZrF₄(NMe₃)₂", "eV": {"r²SCAN+rVV10": 1.23, "HSE06-D3(BJ)": 1.14, "rev-vdW-DF2": 0.69, "RPBE": -0.15, "ωB97M-V": 1.28}, "agreement": "The 4 methods with dispersion agree on the sign, and span 0.59 eV, or 48% of r²SCAN+rVV10's value. RPBE, without dispersion, has the opposite sign to r²SCAN+rVV10."}, {"quantity": "energy of the whole removal from the bulk crystal", "definition": "[one Zr atom's share of the bulk crystal] + 2 NMe₃ → ZrF₄(NMe₃)₂", "eV": {"r²SCAN+rVV10": 0.37, "HSE06-D3(BJ)": 0.33, "rev-vdW-DF2": 0.01, "RPBE": -0.43, "ωB97M-V": 0.41}, "agreement": "The 4 methods with dispersion agree on the sign, and span 0.40 eV, or 108% of r²SCAN+rVV10's value. RPBE, without dispersion, has the opposite sign to r²SCAN+rVV10."}], "notes": ["In 144 relaxations, from the site as it was prepared, the potential found no minimum for the Zr atom with 2 NMe₃ on it, or for a state on the way to it. Most often a ligand was no longer bonded to the reacting atom. So the values that need it aren't given."], "states": {"about": "All of these are r²SCAN+rVV10's, unless a key names another method. An atom's number is its place in the cell, and a bonded neighbour is any atom within about 1.3 times the sum of the covalent radii. A slab's gap and edges are those of the whole thin slab at its k-points, surface states and underside included, so they aren't the material's own. Where a molecule has no bound empty level, its LUMO is a state of its box. The dipole is the whole cell's, and is positive where its positive end is on top. Numbers differ from state to state. Positions are those of the reacting atom, its ligands and their bonded neighbours, or of the atoms around a vacancy, with the vacuum along +z.", "each": [{"state": "the starting surface", "formula": "Zr₃₂F₁₂₈", "bonded_neighbours_Å": {"Zr25": "F143 1.87, F133 2.02, F110 2.03, F119 2.04, F124 2.05, F116 2.12"}, "bonds_that_tie_it_to_the_surface_Å": {"Zr25": [2.02, 2.03, 2.04, 2.05, 2.12]}, "bader_charges_e": {"Zr25": 2.88}, "gap_eV": {"r²SCAN+rVV10": 5.56, "HSE06-D3(BJ)": 7.06}, "band_edges_from_the_vacuum_eV": {"r²SCAN+rVV10": {"highest_filled": -10.82, "lowest_empty": -5.26}, "HSE06-D3(BJ)": {"highest_filled": -11.98, "lowest_empty": -4.92}}, "dipole_e_Å": 0.01, "positions_Å": "Zr25 15.18 11.83 17.91; F110 17.09 11.22 18.23; F116 15.98 12.85 16.23; F119 13.26 11.81 17.20; F124 15.23 10.32 16.52; F133 14.82 13.74 18.44; F143 14.66 11.03 19.52"}, {"state": "the surface with 1 NMe₃ on its Zr atom", "formula": "Zr₃₂C₃H₉NF₁₂₈", "other_starts_relaxed_by_dft_lie_higher_by_eV": [0.38], "bonded_neighbours_Å": {"Zr25": "F143 1.90, F110 2.06, F133 2.07, F119 2.08, F124 2.12, F116 2.17, N161 2.37"}, "bonds_that_tie_it_to_the_surface_Å": {"Zr25": [2.06, 2.07, 2.08, 2.12, 2.17]}, "ligands'_bonds_to_metal_atoms_Å": ["NMe₃: N161–Zr25 2.37"], "rise_from_its_starting_place_Å": 0.08, "bader_charges_e": {"Zr25": 2.84, "N161": -1.1, "sum over the ligands": 0.19}, "gap_eV": {"r²SCAN+rVV10": 3.92, "HSE06-D3(BJ)": 5.02}, "dipole_e_Å": 0.89}, {"state": "NMe₃", "formula": "C₃H₉N", "bader_charges_e": {"N1": -1.03}}, {"state": "the surface without its Zr atom and 4 F", "formula": "Zr₃₁F₁₂₄", "other_starts_relaxed_by_dft_lie_higher_by_eV": [0.0, 0.06, 0.11, 0.2], "bonded_neighbours_Å": {"F121": "Zr27 1.91", "F129": "Zr24 1.89", "F109": "Zr21 1.89", "Zr24": "F139 1.89, F129 1.89, F114 2.02, F115 2.12, F140 2.15, F120 2.17", "Zr21": "F109 1.89, F137 1.89, F138 2.05, F110 2.08, F112 2.13, F124 2.15", "Zr23": "F144 1.86, F111 2.04, F113 2.07, F116 2.07, F132 2.08, F123 2.09", "Zr26": "F89 2.03, F69 2.04, F120 2.05, F91 2.05, F67 2.09, F131 2.10, F128 2.11", "F116": "Zr23 2.07, Zr7 2.21"}, "gap_eV": {"r²SCAN+rVV10": 5.34, "HSE06-D3(BJ)": 6.87}, "dipole_e_Å": -0.05, "positions_Å": "Zr21 18.72 9.60 18.00; Zr23 11.12 11.19 16.97; Zr24 13.94 15.61 17.89; Zr26 16.74 14.57 15.05; F109 17.22 10.01 19.06; F116 12.07 10.85 15.17; F121 15.20 10.43 16.27; F129 13.27 13.93 18.42"}, {"state": "ZrF₄(NMe₃)₂", "formula": "ZrC₆H₁₈N₂F₄", "bonded_neighbours_Å": {"Zr1": "F2 1.94, F3 1.94, F4 1.95, F5 1.95, N19 2.49, N6 2.49"}, "bader_charges_e": {"Zr1": 2.75, "F2": -0.73, "F3": -0.73, "F4": -0.74, "F5": -0.74, "N6": -1.08, "N19": -1.08}, "homo_lumo_gap_eV": {"r²SCAN+rVV10": 5.92, "HSE06-D3(BJ)": 6.95}, "positions_Å": "Zr1 10.34 7.89 8.64; F2 11.72 7.04 7.57; F3 9.59 6.14 8.98; F4 9.13 8.82 7.42; F5 11.16 8.52 10.29; N6 8.36 8.36 10.08; C7 8.52 7.68 11.37; C8 7.14 7.88 9.42; C9 8.26 9.81 10.30; H10 8.61 6.61 11.20; H11 7.65 7.87 12.02; H12 9.42 8.04 11.87; H13 6.26 8.07 10.05; H14 7.02 8.39 8.47; H15 7.23 6.81 9.25; H16 9.17 10.17 10.79; H17 8.14 10.32 9.35; H18 7.40 10.05 10.94; N19 11.74 9.80 7.85; C20 11.19 11.05 8.38; C21 13.12 9.63 8.33; C22 11.74 9.85 6.38; H23 11.19 11.02 9.47; H24 10.16 11.18 8.02; H25 11.78 11.92 8.05; H26 13.75 10.46 7.98; H27 13.51 8.69 7.94; H28 13.12 9.60 9.41; H29 12.36 10.67 6.02; H30 10.72 9.98 6.02; H31 12.13 8.91 6.00"}, {"state": "ZrF₄", "formula": "ZrF₄", "bonded_neighbours_Å": {"Zr1": "F5 1.90, F3 1.90, F2 1.90, F4 1.90"}, "bader_charges_e": {"Zr1": 2.75, "F5": -0.69}}]}, "run_times": ["r²SCAN+rVV10 relaxation in our DFT code, with the learned potential PET-MAD choosing the steps, 13 runs (155 to 173 atoms): 52 to 1,177 s each on 16 vCPUs (AMD EPYC, Intel Xeon).", "r²SCAN+rVV10 single point in our DFT code, with a search for lower electronic states, 13 runs (155 to 173 atoms): 105 to 336 s each on 16 vCPUs (AMD EPYC, AMD EPYC 9755).", "search for low forms with the learned potential PET-MAD and D3(BJ), 4 runs (155 to 173 atoms): 1,436 to 3,396 s each on 16 vCPUs (AMD EPYC, Intel Xeon).", "search for low forms with the learned potential PET-MAD and D3(BJ), 3 runs (155 to 160 atoms): 2,904 to 3,748 s each on 32 vCPUs (AMD EPYC).", "rev-vdW-DF2 single point in our DFT code, with a search for lower electronic states, 4 runs (155 to 173 atoms): 51 to 318 s each on 16 vCPUs (AMD EPYC, Intel Xeon).", "RPBE single point in our DFT code, with a search for lower electronic states, 4 runs (155 to 173 atoms): 42 to 102 s each on 16 vCPUs (AMD EPYC, Intel Xeon).", "HSE06-D3(BJ) single point in our DFT code, with a search for lower electronic states, 2 runs (155 to 160 atoms): 21 to 23 s each on one H200.", "ωB97M-V single point in our DFT code, with a search for lower electronic states (160 atoms): 59 s on one H200.", "HSE06-D3(BJ) single point in our DFT code, with a search for lower electronic states, 2 runs (155 to 173 atoms): 22 to 30 s each on one H100.", "ωB97M-V single point in our DFT code, with a search for lower electronic states, 3 runs (155 to 173 atoms): 62 to 74 s each on one H100.", "search for a molecule's low forms with the learned potential OrbMol-v2, 3 runs (5 to 31 atoms): 13 to 163 s each on 8 vCPUs (AMD EPYC, Intel Xeon).", "r²SCAN+rVV10 relaxation of a molecule in our DFT code, with the learned potential OrbMol-v2 choosing the steps, 3 runs (5 to 31 atoms): 17 to 63 s each on 16 vCPUs (AMD EPYC).", "r²SCAN+rVV10 single point of a molecule in our DFT code, with a search for lower electronic states, 2 runs (5 to 13 atoms): 40 to 44 s each on 8 vCPUs (AMD EPYC).", "rev-vdW-DF2 single point of a molecule in our DFT code, with a search for lower electronic states, 2 runs (5 to 13 atoms): 20 to 22 s each on 8 vCPUs (AMD EPYC).", "RPBE single point of a molecule in our DFT code, with a search for lower electronic states, 2 runs (5 to 13 atoms): 11 to 12 s each on 8 vCPUs (AMD EPYC).", "HSE06-D3(BJ) single point of a molecule in our DFT code, with a search for lower electronic states (13 atoms): 30 s on 8 vCPUs (AMD EPYC).", "ωB97M-V single point of a molecule in our DFT code, with a search for lower electronic states (13 atoms): 89 s on 8 vCPUs (AMD EPYC).", "r²SCAN+rVV10 single point of a molecule in our DFT code, with a search for lower electronic states (31 atoms): 108 s on 16 vCPUs (Intel Xeon).", "rev-vdW-DF2 single point of a molecule in our DFT code, with a search for lower electronic states (31 atoms): 36 s on 16 vCPUs (AMD EPYC).", "RPBE single point of a molecule in our DFT code, with a search for lower electronic states (31 atoms): 39 s on 16 vCPUs (AMD EPYC).", "HSE06-D3(BJ) single point of a molecule in our DFT code, with a search for lower electronic states (31 atoms): 16 s on one H100.", "ωB97M-V single point of a molecule in our DFT code, with a search for lower electronic states (31 atoms): 26 s on one H100.", "HSE06-D3(BJ) single point of a molecule in our DFT code, with a search for lower electronic states (5 atoms): 12 s on one H200.", "ωB97M-V single point of a molecule in our DFT code, with a search for lower electronic states (5 atoms): 14 s on one H200.", "r²SCAN+rVV10 single point of the bulk crystal in our DFT code, with a search for lower electronic states (30 atoms): 18 s on 16 vCPUs (AMD EPYC).", "rev-vdW-DF2 single point of the bulk crystal in our DFT code, with a search for lower electronic states (30 atoms): 11 s on 16 vCPUs (AMD EPYC).", "RPBE single point of the bulk crystal in our DFT code, with a search for lower electronic states (30 atoms): 10 s on 16 vCPUs (AMD EPYC).", "HSE06-D3(BJ) single point of the bulk crystal in our DFT code, with a search for lower electronic states (30 atoms): 23 s on one H200.", "ωB97M-V single point of the bulk crystal in our DFT code, with a search for lower electronic states (30 atoms): 36 s on one H200."]}